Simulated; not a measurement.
{"series": "Capture at the (+1/0) level of Be on a cation's site, in several hosts", "what_changes": "the host", "about": "These values are gathered from the members' own records, and the series may have further members that aren't given here. A pair of members is compared in the methods that have both. The methods disagree on it if two put it in opposite orders, each by more than any stated margin, and it's otherwise too close to tell if one is within that margin. Signs are counted likewise. A percentage is null where the mean size is within the margin. Agreement between methods doesn't show that they're right.", "quantities": [{"quantity": "the level above the valence band, in eV", "methods_and_checks": ["DFT, in supercells of 120 to 224 sites, with the screened hybrid HSE06, r²SCAN with 1/ε∞ of exact exchange (DD-r²SCAN), the middle-range hybrid HISS and plain r²SCAN. Each has its own band edges and its own curves, along the line between the two charges' minima. A small v is a vacancy. HSE06's levels passed their lab check, missing 55 measured ones, mostly in Si, Ge and GaN, by 0.13 eV on average (10% of the gap), while HISS's and r²SCAN's failed it. HSE06's differences within a host missed by 0.14 eV, nearly their own mean size, its only three in oxides were about 0.4 eV too shallow, and no gate oxide or silicon nitride was checked."], "members": [{"member": "Be_In in bixbyite In₂O₃", "note": "It lies on site 2 of In's 2 kinds (6 O at a mean 2.19 Å in the crystal). Its own record has further notes. The search for starts, in HSE06 or r²SCAN, met a state well under its own lowest Be_In(+1), at this charge or another, in which the host had rearranged further or another defect had formed. That state wasn't taken as a start. The search for starts, in HSE06 or r²SCAN, met a state well under its own lowest Be_In(0), at this charge or another, in which the host had rearranged further or another defect had formed. That state wasn't taken as a start.", "HSE06": 0.87, "DD-r²SCAN": 1.44, "HISS": 1.38, "r²SCAN": 0.26}, {"member": "Be_Ga in β-Ga₂O₃", "note": "It lies on site 1 of Ga's 2 kinds (4 O at a mean 1.84 Å in the crystal). Its own record has further notes. It's outside the gap in r²SCAN. The search for starts, in HSE06 or r²SCAN, met a state well under its own lowest Be_Ga(+1), at this charge or another, in which the host had rearranged further or another defect had formed. That state wasn't taken as a start.", "HSE06": 0.56, "DD-r²SCAN": 1.31, "HISS": 1.12}, {"member": "Be_Si in α-quartz SiO₂", "note": "Its own record has further notes.", "HSE06": 0.69, "DD-r²SCAN": 2.31, "HISS": 1.18}, {"member": "Be_Al in α-Al₂O₃", "note": "Its own record has further notes.", "HSE06": 0.83, "DD-r²SCAN": 1.9, "HISS": 1.35, "r²SCAN": 0.21}]}, {"quantity": "the mean of the two charges' relaxation energies, in eV", "methods_and_checks": ["DFT, in supercells of 120 to 224 sites, with the screened hybrid HSE06, r²SCAN with 1/ε∞ of exact exchange (DD-r²SCAN), the middle-range hybrid HISS and plain r²SCAN. Each has its own band edges and its own curves, along the line between the two charges' minima. A small v is a vacancy. These missed their lab check: 20 in HSE06, mostly in GaN, were too large by 0.17 eV on average (53% of their mean), as an offset and not a factor, though changes within a host were good to 28%."], "members": [{"member": "Be_In in bixbyite In₂O₃", "note": "It lies on site 2 of In's 2 kinds (6 O at a mean 2.19 Å in the crystal). Its own record has further notes. HSE06's and r²SCAN's rest on an extended curve.", "HSE06": 1.04, "DD-r²SCAN": 1.16, "HISS": 1.26, "r²SCAN": 0.61}, {"member": "Be_Ga in β-Ga₂O₃", "note": "It lies on site 1 of Ga's 2 kinds (4 O at a mean 1.84 Å in the crystal). Its own record has further notes. HSE06's and r²SCAN's rest on an extended curve.", "HSE06": 1.19, "DD-r²SCAN": 1.43, "HISS": 1.53}, {"member": "Be_Si in α-quartz SiO₂", "note": "Its own record has further notes. HSE06's and r²SCAN's rest on an extended curve.", "HSE06": 1.21, "DD-r²SCAN": 1.68, "HISS": 1.54}, {"member": "Be_Al in α-Al₂O₃", "note": "Its own record has further notes. HSE06's and r²SCAN's rest on an extended curve.", "HSE06": 1.22, "DD-r²SCAN": 1.57, "HISS": 1.56, "r²SCAN": 0.75}]}, {"quantity": "the classical barrier to capturing an electron, in eV, where the level is in the gap and the curves give one under 2.5", "methods_and_checks": ["DFT, in supercells of 120 to 224 sites, with the screened hybrid HSE06, r²SCAN with 1/ε∞ of exact exchange (DD-r²SCAN), the middle-range hybrid HISS and plain r²SCAN. Each has its own band edges and its own curves, along the line between the two charges' minima. A small v is a vacancy. These missed their lab check: half of 16 in HSE06 were 0.12 to 2.3 eV where the measured activation energy is under 0.09, so a high one doesn't show that the real capture is slow."], "members": [{"member": "Be_In in bixbyite In₂O₃", "note": "It lies on site 2 of In's 2 kinds (6 O at a mean 2.19 Å in the crystal). Its own record has further notes. HSE06's and DD-r²SCAN's rest on an extended curve.", "HSE06": 0.07}, {"member": "Be_Ga in β-Ga₂O₃", "note": "It lies on site 1 of Ga's 2 kinds (4 O at a mean 1.84 Å in the crystal). Its own record has further notes. HSE06's, DD-r²SCAN's and HISS's rest on an extended curve."}, {"member": "Be_Si in α-quartz SiO₂", "note": "Its own record has further notes. HSE06's is over 2.5."}, {"member": "Be_Al in α-Al₂O₃", "note": "Its own record has further notes. HSE06's is over 2.5. In HSE06 the carrier moves to other atoms on the way to the conduction band, and the curves follow it."}]}, {"quantity": "the classical barrier to capturing a hole, in eV, where the level is in the gap and the curves give one under 2.5", "methods_and_checks": ["DFT, in supercells of 120 to 224 sites, with the screened hybrid HSE06, r²SCAN with 1/ε∞ of exact exchange (DD-r²SCAN), the middle-range hybrid HISS and plain r²SCAN. Each has its own band edges and its own curves, along the line between the two charges' minima. A small v is a vacancy. These missed their lab check: half of 16 in HSE06 were 0.12 to 2.3 eV where the measured activation energy is under 0.09, so a high one doesn't show that the real capture is slow."], "members": [{"member": "Be_In in bixbyite In₂O₃", "note": "It lies on site 2 of In's 2 kinds (6 O at a mean 2.19 Å in the crystal). Its own record has further notes. HSE06's, DD-r²SCAN's, HISS's and r²SCAN's rest on an extended curve.", "HSE06": 0.0, "DD-r²SCAN": 0.03, "HISS": 0.01, "r²SCAN": 0.05}, {"member": "Be_Ga in β-Ga₂O₃", "note": "It lies on site 1 of Ga's 2 kinds (4 O at a mean 1.84 Å in the crystal). Its own record has further notes. HSE06's and DD-r²SCAN's rest on an extended curve.", "HSE06": 0.08, "DD-r²SCAN": 0.0, "HISS": 0.03}, {"member": "Be_Si in α-quartz SiO₂", "note": "Its own record has further notes. HSE06's, DD-r²SCAN's, HISS's and r²SCAN's rest on an extended curve.", "HSE06": 0.04, "HISS": 0.02}, {"member": "Be_Al in α-Al₂O₃", "note": "Its own record has further notes. HSE06's, DD-r²SCAN's and r²SCAN's rest on an extended curve.", "HSE06": 0.03, "DD-r²SCAN": 0.03, "HISS": 0.01}]}]}